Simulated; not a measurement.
{"formula": "SbP4O12", "space_group": "C2/c", "property": "Bader charges", "method": {"name": "r²SCAN, with Bader's analysis of the density", "program": "our DFT code", "known_error": "In our tests on over 100 crystals, our DFT code's and VASP's mean charges of an element differed by 0.01 e in the median, and by about 0.3 e at most, in perchlorates, where our DFT code's match a calculation with all the electrons."}, "notes": ["Sites are numbered by element in the order of the structure's list, and are given only where an element's atoms differ by 0.05 e or more.", "A Bader charge is not an oxidation state: in a salt it's usually smaller, and in an alloy it also counts how the atoms share the space.", "Our own script averages the atoms' charges, and gives any maximum of the density on a bond between two like atoms of a non-metal or metalloid to those atoms.", "The values leave out spin–orbit coupling.", "The remaining notes are on the crystal's structure and ground state.", "r²SCAN can choose the wrong magnetic order, or give one to a crystal that really has none."], "caution": "The crystal's structure or ground state is in some doubt; see the notes after the results.", "values": {"mean_charges_e": {"Sb": 2.66, "P": 3.88, "O": -1.52}, "charges_of_unlike_sites_e": {"O1": -1.48, "O2": -1.5, "O3": -1.47, "O4": -1.46, "O5": -1.59, "O6": -1.59}, "mean_basin_volumes_Å3": {"Sb": 11.6, "P": 2.8, "O": 15.3}}, "structure": {"cell": {"a": 15.633, "b": 7.065, "c": 9.123, "beta": 124.24}, "sites": [["Sb", "4e", 0, 0.1996, 0.25], ["P", "8f", 0.1369, 0.4709, 0.1243], ["P", "8f", 0.1423, 0.1314, 0.6866], ["O", "8f", 0.0586, 0.0478, 0.6968], ["O", "8f", 0.0641, 0.4897, 0.4326], ["O", "8f", 0.1217, 0.3015, 0.2069], ["O", "8f", 0.131, 0.1171, 0.5112], ["O", "8f", 0.1525, 0.3478, 0.742], ["O", "8f", 0.25, 0.451, 0.1609]], "relaxed_in": "r²SCAN", "starting_structure": "a calculated one from the Materials Project"}, "ground_state": {"method": "r²SCAN", "program": "our DFT code", "energy_above_hull_meV_per_atom": 42, "magnetic_order": "antiferromagnetic"}, "notes_on_the_results": {"notes": ["The remaining notes are on the crystal's structure and ground state.", "Learned potentials relaxed some other structures of this formula and put them higher, and DFT didn't calculate them, so one may still be lower.", "Where a spin is spread over several atoms, as here, the gap in r²SCAN was typically about half of HSE06's in our tests.", "By the formula's charges, its Sb has a partly filled s shell, so in the real crystal those ions may split into two valences, and have no moments. In our tests the lowest forms of BaBiO₃, SrBiO₃ and BiO₂ had two Bi sites and no moments."]}, "run_times": {"this_property": ["Our DFT code, r²SCAN single point with Bader charges (68 atoms, 64 k-points, spin-polarised): 2.7 min on 16 vCPUs (AMD EPYC)."]}}